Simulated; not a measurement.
{"material": "amorphous La₀.₉Hf₀.₁O₀.₉₄N₀.₄ on Ge", "family": "amorphous insulators on silicon, germanium and other cubic channels", "design": {"channel": "Ge", "host": "La", "guest": "Hf", "share": 0.1, "nitrogen": 0.3}, "what": "one periodic stack of amorphous La₀.₉Hf₀.₁O₀.₉₄N₀.₄ and Ge(001), with two interfaces", "formula": "Hf5La44Ge88N24O56", "method": "A stack is periodic, with two abrupt interfaces on Ge(001), and has no native oxide, interlayer, hydrogen or fixed charge. The insulator has just enough extra anions to take the electrons of the faces' cut bonds. The insulator was melted and quenched between the faces by the learned potential PET-MAD, with every mass set to 25 u, under restraints that keep the channel whole, its back bonds free of anions, the anions apart and the film unpolarised. Then r²SCAN relaxed it for up to about eight steps at one k-point, with the channel's inner planes held, and lined up the two sides by the potentials at their atoms. The insulator's edges are medians over 6 cells of the glass alone, which PET-MAD quenched and r²SCAN relaxed. They are from PBE0 with 1/ε∞ of exact exchange, in one snapshot of PET-MAD's zero-point and 300 K vibrations. The channel's edges are HSE06's at r²SCAN's lattice, with the valence edge raised as spin–orbit coupling raises r²SCAN's. The code is our DFT code, but for the channel's lattice and spin–orbit shift and the glass's ε∞, which are VASP's.", "check_against_measurements": {"summary": "This method failed its check, against internal photoemission from one group on 12 channels and photoemission from seven groups on silicon. Between channels, a change in the insulator's conduction edge over the channel's valence edge was 0.68 eV off (root mean square), where 0.5 was allowed and predicting no change gives 0.70. A change of insulator was 0.69 eV off for electrons, against 0.64, and 0.87 for holes, against 0.92. Without silica, both were about twice as far off as predicting no change. Against internal photoemission, the conduction edges of insulators other than silica lay 0.5 eV too low on silicon, on average, and 0.5 eV too high on germanium. Barriers for holes were 0.7 eV too high on average, and Al₂O₃'s and HfO₂'s on silicon 0.9 to 2.3 eV too high. Nine of the alloy channels weren't compared, SiGe among them. The channel's gap, which the barrier for electrons subtracts, is unchecked, as are the density, the permittivity and the bonds.", "properties": {}}, "caveats": ["The potential feels no long-range field, and it sets where the ions near the interface end up, and so the interface's dipole. Melting eight pairs again in r²SCAN moved their mean barriers by up to 0.7 eV, and the standard errors leave that out.", "A stack has a gap if r²SCAN gives it over 0.3 eV at its one k-point. The others are averaged in, and the mean is unsound if they are the majority.", "By our own rule, a cell is partly crystallised if its cations' strongest Bragg peak is over half a perfect crystal's. Glassy ones have 0.15 to 0.4 of it, and some lie between.", "The hybrid's gaps of these glasses can miss those of real films by about 2 eV either way. Silica's is 9.9 eV against a measured 8.9 (Afanas'ev and Stesmans, 2000)."], "against_photoemission": "This very pair wasn't compared. In the check's Hf₂La₂O₇ on Ge, the insulator's conduction edge over the channel's valence edge is 0.71 eV above one group's measured value, and the barrier for holes is 0.65 eV below what follows from that group's gap of the insulator. Nitrogen moves the valence edge, and this design may miss by another amount.", "this_stack": {"electron_barrier_ev": null, "hole_barrier_ev": null, "r2scan_gap_at_one_k_point_ev": 0.016}, "mean_of_all_stacks": {"electron_barrier_ev": null, "hole_barrier_ev": null, "percent_with_a_gap": 40.0}, "partly_crystallised": false, "strongest_bragg_peak_of_the_cations": 0.317, "mean_atom_of_the_channel_faces": {"bonds_to_insulator_anions": 1.625, "bonds_to_insulator_cations": 0.0, "bonds_along_the_face": 0.125, "share_with_under_four_bonds": 0.312}, "largest_force_left_ev_angstrom": 1.498, "quench_ps": 13.8, "structure_from_learned_potential": {"lattice_angstrom": [[11.361, 0.0, 0.0], [0.0, 11.361, 0.0], [0.0, 0.0, 34.617]], "sites_fractional": [["Ge", 0.0348, 0.9937, 0.4235], ["Ge", 0.2279, 0.2269, 0.4132], ["Ge", 0.9967, 0.4966, 0.4132], ["Ge", 0.2629, 0.7619, 0.4132], ["Ge", 0.4827, 0.9587, 0.4121], ["Ge", 0.783, 0.2808, 0.4131], ["Ge", 0.5381, 0.5293, 0.4051], ["Ge", 0.7065, 0.6784, 0.4044], ["Ge", 0.1193, 0.3702, 0.3697], ["Ge", 0.3776, 0.1183, 0.3732], ["Ge", 0.1278, 0.8742, 0.3703], ["Ge", 0.3741, 0.6258, 0.3698], ["Ge", 0.6334, 0.3698, 0.3684], ["Ge", 0.883, 0.1122, 0.3773], ["Ge", 0.6244, 0.8572, 0.3697], ["Ge", 0.8784, 0.6132, 0.3671], ["Ge", 0.994, 0.242, 0.3299], ["Ge", 0.2514, 0.001, 0.3292], ["Ge", 0.9996, 0.751, 0.3293], ["Ge", 0.2483, 0.4958, 0.3299], ["Ge", 0.4981, 0.2461, 0.3303], ["Ge", 0.7511, 0.9981, 0.3323], ["Ge", 0.497, 0.7461, 0.3268], ["Ge", 0.7496, 0.4964, 0.326], ["Ge", 0.125, 0.125, 0.2872], ["Ge", 0.375, 0.375, 0.2872], ["Ge", 0.125, 0.625, 0.2872], ["Ge", 0.375, 0.875, 0.2872], ["Ge", 0.625, 0.125, 0.2872], ["Ge", 0.875, 0.375, 0.2872], ["Ge", 0.625, 0.625, 0.2872], ["Ge", 0.875, 0.875, 0.2872], ["Ge", 0.0, 0.0, 0.2461], ["Ge", 0.25, 0.25, 0.2461], ["Ge", 0.0, 0.5, 0.2461], ["Ge", 0.25, 0.75, 0.2461], ["Ge", 0.5, 0.0, 0.2461], ["Ge", 0.75, 0.25, 0.2461], ["Ge", 0.5, 0.5, 0.2461], ["Ge", 0.75, 0.75, 0.2461], ["Ge", 0.125, 0.375, 0.2051], ["Ge", 0.375, 0.125, 0.2051], ["Ge", 0.125, 0.875, 0.2051], ["Ge", 0.375, 0.625, 0.2051], ["Ge", 0.625, 0.375, 0.2051], ["Ge", 0.875, 0.125, 0.2051], ["Ge", 0.625, 0.875, 0.2051], ["Ge", 0.875, 0.625, 0.2051], ["Ge", 0.0, 0.25, 0.1641], ["Ge", 0.25, 0.0, 0.1641], ["Ge", 0.0, 0.75, 0.1641], ["Ge", 0.25, 0.5, 0.1641], ["Ge", 0.5, 0.25, 0.1641], ["Ge", 0.75, 0.0, 0.1641], ["Ge", 0.5, 0.75, 0.1641], ["Ge", 0.75, 0.5, 0.1641], ["Ge", 0.125, 0.125, 0.1231], ["Ge", 0.375, 0.375, 0.1231], ["Ge", 0.125, 0.625, 0.1231], ["Ge", 0.375, 0.875, 0.1231], ["Ge", 0.625, 0.125, 0.1231], ["Ge", 0.875, 0.375, 0.1231], ["Ge", 0.625, 0.625, 0.1231], ["Ge", 0.875, 0.875, 0.1231], ["Ge", 0.9974, 0.006, 0.0812], ["Ge", 0.2505, 0.2493, 0.0836], ["Ge", 0.9965, 0.5042, 0.0799], ["Ge", 0.251, 0.7521, 0.0796], ["Ge", 0.5016, 0.9988, 0.0799], ["Ge", 0.7496, 0.2521, 0.0786], ["Ge", 0.5022, 0.5016, 0.081], ["Ge", 0.7511, 0.7476, 0.08], ["Ge", 0.1374, 0.3844, 0.0431], ["Ge", 0.3767, 0.1335, 0.041], ["Ge", 0.1205, 0.8819, 0.0401], ["Ge", 0.3879, 0.6323, 0.0382], ["Ge", 0.6155, 0.374, 0.0366], ["Ge", 0.8873, 0.1384, 0.0364], ["Ge", 0.6297, 0.8734, 0.0375], ["Ge", 0.8722, 0.6248, 0.0352], ["Ge", 0.0516, 0.252, 0.9951], ["Ge", 0.2272, 0.0321, 0.0015], ["Ge", 0.9748, 0.7848, 0.9969], ["Ge", 0.2847, 0.4803, 0.001], ["Ge", 0.4427, 0.2977, 0.9976], ["Ge", 0.7739, 0.989, 0.9991], ["Ge", 0.5324, 0.7303, 0.9903], ["Ge", 0.732, 0.5028, 0.9928], ["La", 0.5716, 0.4469, 0.7092], ["O", 0.8364, 0.6704, 0.9008], ["O", 0.7178, 0.5696, 0.5496], ["La", 0.4941, 0.0124, 0.9412], ["O", 0.7034, 0.2634, 0.4566], ["O", 0.6714, 0.2905, 0.7513], ["N", 0.0634, 0.6248, 0.558], ["O", 0.5878, 0.0082, 0.4464], ["O", 0.9799, 0.6856, 0.798], ["La", 0.4413, 0.6902, 0.4874], ["O", 0.2888, 0.9487, 0.9619], ["O", 0.6045, 0.4905, 0.8625], ["La", 0.9753, 0.5498, 0.9254], ["La", 0.8688, 0.2315, 0.7391], ["La", 0.8086, 0.2568, 0.5597], ["La", 0.2583, 0.6867, 0.7044], ["O", 0.69, 0.3182, 0.6119], ["N", 0.0063, 0.9048, 0.4656], ["O", 0.1216, 0.5229, 0.7366], ["Hf", 0.9135, 0.8483, 0.7789], ["La", 0.3064, 0.1246, 0.5828], ["La", 0.6248, 0.6811, 0.8959], ["La", 0.3572, 0.3704, 0.5042], ["O", 0.3508, 0.3622, 0.7809], ["N", 0.1483, 0.1426, 0.9725], ["O", 0.1066, 0.2791, 0.7916], ["La", 0.737, 0.4722, 0.489], ["O", 0.3637, 0.378, 0.8705], ["O", 0.5722, 0.8206, 0.5107], ["O", 0.788, 0.4339, 0.9509], ["N", 0.4798, 0.2685, 0.691], ["N", 0.3549, 0.8587, 0.7172], ["N", 0.94, 0.3688, 0.6049], ["La", 0.2464, 0.3293, 0.9249], ["N", 0.9396, 0.792, 0.723], ["O", 0.4831, 0.7078, 0.8496], ["N", 0.3925, 0.0519, 0.8871], ["La", 0.0617, 0.4818, 0.8022], ["O", 0.171, 0.3512, 0.5378], ["La", 0.551, 0.7165, 0.6532], ["O", 0.7454, 0.6789, 0.4548], ["N", 0.8744, 0.8888, 0.9751], ["O", 0.0454, 0.7281, 0.954], ["O", 0.9558, 0.0692, 0.8967], ["O", 0.2469, 0.7651, 0.5061], ["O", 0.8948, 0.5978, 0.6513], ["O", 0.0193, 0.3332, 0.951], ["La", 0.5784, 0.9075, 0.5744], ["N", 0.2492, 0.3359, 0.4496], ["La", 0.9292, 0.5862, 0.7193], ["La", 0.3163, 0.2126, 0.8298], ["N", 0.4762, 0.0548, 0.6154], ["La", 0.2443, 0.9753, 0.4928], ["N", 0.6424, 0.5411, 0.6408], ["La", 0.8341, 0.8906, 0.674], ["N", 0.3924, 0.5512, 0.5354], ["O", 0.8256, 0.179, 0.8069], ["O", 0.7128, 0.0302, 0.528], ["La", 0.8701, 0.8744, 0.9029], ["N", 0.4788, 0.7807, 0.9445], ["O", 0.9643, 0.158, 0.5217], ["O", 0.0022, 0.0018, 0.7705], ["La", 0.4345, 0.526, 0.82], ["La", 0.203, 0.9462, 0.7634], ["N", 0.8884, 0.3892, 0.4314], ["O", 0.5625, 0.0315, 0.7126], ["La", 0.2712, 0.6891, 0.5714], ["O", 0.8876, 0.44, 0.7754], ["O", 0.5168, 0.5095, 0.4557], ["La", 0.3667, 0.0334, 0.6807], ["La", 0.0115, 0.1181, 0.8284], ["La", 0.7128, 0.3843, 0.8092], ["Hf", 0.1399, 0.9034, 0.6198], ["La", 0.6233, 0.1655, 0.6558], ["O", 0.7145, 0.8236, 0.6151], ["N", 0.1388, 0.1105, 0.4379], ["O", 0.2134, 0.0289, 0.8245], ["O", 0.7255, 0.2147, 0.8843], ["O", 0.205, 0.8197, 0.8872], ["N", 0.2333, 0.7647, 0.8033], ["La", 0.3793, 0.8803, 0.8437], ["La", 0.0447, 0.2874, 0.4812], ["O", 0.5497, 0.2385, 0.8267], ["O", 0.1622, 0.2172, 0.8761], ["N", 0.4444, 0.2457, 0.9488], ["N", 0.9213, 0.4181, 0.5188], ["O", 0.5814, 0.5118, 0.7767], ["La", 0.2136, 0.3137, 0.7321], ["La", 0.6729, 0.0557, 0.8353], ["O", 0.9694, 0.8691, 0.6161], ["O", 0.6754, 0.7917, 0.6996], ["O", 0.7488, 0.8999, 0.7871], ["N", 0.1815, 0.9487, 0.5642], ["La", 0.9483, 0.9853, 0.5517], ["N", 0.37, 0.8663, 0.4357], ["La", 0.0437, 0.7092, 0.4948], ["O", 0.707, 0.0659, 0.9596], ["La", 0.9921, 0.1855, 0.6453], ["O", 0.2963, 0.1225, 0.7415], ["O", 0.6787, 0.8984, 0.8838], ["O", 0.4679, 0.7404, 0.5914], ["Hf", 0.7994, 0.4468, 0.6408], ["O", 0.501, 0.9937, 0.7983], ["O", 0.4244, 0.5942, 0.6938], ["La", 0.5758, 0.149, 0.4966], ["La", 0.1818, 0.03, 0.905], ["La", 0.5632, 0.4882, 0.5785], ["O", 0.7983, 0.3933, 0.6935], ["La", 0.8591, 0.6899, 0.5879], ["La", 0.5647, 0.8611, 0.7492], ["O", 0.0815, 0.579, 0.8665], ["N", 0.3714, 0.1271, 0.5171], ["O", 0.8765, 0.797, 0.5282], ["O", 0.6005, 0.3416, 0.5267], ["Hf", 0.1018, 0.7454, 0.8413], ["La", 0.743, 0.8757, 0.4812], ["La", 0.265, 0.7318, 0.9451], ["O", 0.8313, 0.1063, 0.6834], ["Hf", 0.0373, 0.4463, 0.5613], ["O", 0.6336, 0.6136, 0.9721], ["La", 0.553, 0.3174, 0.8932], ["La", 0.8479, 0.2025, 0.9326], ["N", 0.1794, 0.0634, 0.6419], ["La", 0.5023, 0.1828, 0.7564], ["O", 0.0388, 0.268, 0.7034], ["O", 0.8677, 0.1049, 0.5976], ["O", 0.9841, 0.8815, 0.8406], ["O", 0.2286, 0.7622, 0.6388], ["N", 0.2321, 0.5243, 0.9535]]}, "structure_after_r2scan": {"lattice_angstrom": [[11.361, 0.0, 0.0], [0.0, 11.361, 0.0], [0.0, 0.0, 34.617]], "sites_fractional": [["Ge", 0.0145, 0.9956, 0.4255], ["Ge", 0.2361, 0.191, 0.4186], ["Ge", 0.9867, 0.5126, 0.4199], ["Ge", 0.2794, 0.7881, 0.4001], ["Ge", 0.4881, 0.9659, 0.411], ["Ge", 0.7756, 0.2906, 0.4139], ["Ge", 0.5386, 0.532, 0.4042], ["Ge", 0.7061, 0.6786, 0.4037], ["Ge", 0.1298, 0.3918, 0.3824], ["Ge", 0.3795, 0.1136, 0.3712], ["Ge", 0.1104, 0.8807, 0.3695], ["Ge", 0.3769, 0.6222, 0.3674], ["Ge", 0.6285, 0.3713, 0.3673], ["Ge", 0.8797, 0.1202, 0.3777], ["Ge", 0.6291, 0.8615, 0.3702], ["Ge", 0.8785, 0.6111, 0.3676], ["Ge", 0.008, 0.2475, 0.3359], ["Ge", 0.2488, 0.9977, 0.3288], ["Ge", 0.995, 0.7471, 0.3283], ["Ge", 0.2462, 0.494, 0.3304], ["Ge", 0.4969, 0.247, 0.3292], ["Ge", 0.7538, 0.001, 0.3317], ["Ge", 0.5007, 0.7509, 0.327], ["Ge", 0.7497, 0.4968, 0.3262], ["Ge", 0.125, 0.125, 0.2872], ["Ge", 0.375, 0.375, 0.2872], ["Ge", 0.125, 0.625, 0.2872], ["Ge", 0.375, 0.875, 0.2872], ["Ge", 0.625, 0.125, 0.2872], ["Ge", 0.875, 0.375, 0.2872], ["Ge", 0.625, 0.625, 0.2872], ["Ge", 0.875, 0.875, 0.2872], ["Ge", 0.0, 0.0, 0.2461], ["Ge", 0.25, 0.25, 0.2461], ["Ge", 0.0, 0.5, 0.2461], ["Ge", 0.25, 0.75, 0.2461], ["Ge", 0.5, 0.0, 0.2461], ["Ge", 0.75, 0.25, 0.2461], ["Ge", 0.5, 0.5, 0.2461], ["Ge", 0.75, 0.75, 0.2461], ["Ge", 0.125, 0.375, 0.2051], ["Ge", 0.375, 0.125, 0.2051], ["Ge", 0.125, 0.875, 0.2051], ["Ge", 0.375, 0.625, 0.2051], ["Ge", 0.625, 0.375, 0.2051], ["Ge", 0.875, 0.125, 0.2051], ["Ge", 0.625, 0.875, 0.2051], ["Ge", 0.875, 0.625, 0.2051], ["Ge", 0.0, 0.25, 0.1641], ["Ge", 0.25, 0.0, 0.1641], ["Ge", 0.0, 0.75, 0.1641], ["Ge", 0.25, 0.5, 0.1641], ["Ge", 0.5, 0.25, 0.1641], ["Ge", 0.75, 0.0, 0.1641], ["Ge", 0.5, 0.75, 0.1641], ["Ge", 0.75, 0.5, 0.1641], ["Ge", 0.125, 0.125, 0.1231], ["Ge", 0.375, 0.375, 0.1231], ["Ge", 0.125, 0.625, 0.1231], ["Ge", 0.375, 0.875, 0.1231], ["Ge", 0.625, 0.125, 0.1231], ["Ge", 0.875, 0.375, 0.1231], ["Ge", 0.625, 0.625, 0.1231], ["Ge", 0.875, 0.875, 0.1231], ["Ge", 0.9991, 0.0038, 0.0818], ["Ge", 0.2518, 0.2464, 0.0836], ["Ge", 0.9989, 0.5009, 0.0805], ["Ge", 0.2517, 0.7517, 0.0808], ["Ge", 0.5028, 0.9973, 0.0808], ["Ge", 0.7494, 0.2514, 0.0794], ["Ge", 0.5032, 0.5008, 0.0821], ["Ge", 0.7533, 0.7449, 0.081], ["Ge", 0.1378, 0.3799, 0.0431], ["Ge", 0.3758, 0.1258, 0.0413], ["Ge", 0.124, 0.8798, 0.0411], ["Ge", 0.3889, 0.633, 0.0406], ["Ge", 0.616, 0.3738, 0.0374], ["Ge", 0.8866, 0.1354, 0.0378], ["Ge", 0.6315, 0.8712, 0.0397], ["Ge", 0.8758, 0.6222, 0.0363], ["Ge", 0.0495, 0.2459, 0.9969], ["Ge", 0.2291, 0.0248, 0.0006], ["Ge", 0.9836, 0.777, 0.9986], ["Ge", 0.2844, 0.4859, 0.0027], ["Ge", 0.445, 0.2892, 0.9992], ["Ge", 0.7814, 0.9785, 0.0019], ["Ge", 0.5287, 0.7323, 0.9941], ["Ge", 0.7293, 0.507, 0.9945], ["La", 0.5441, 0.4559, 0.707], ["O", 0.8227, 0.6888, 0.9046], ["O", 0.7115, 0.5652, 0.5532], ["La", 0.4996, 0.008, 0.9349], ["O", 0.6985, 0.2691, 0.4577], ["O", 0.6621, 0.302, 0.7461], ["N", 0.0548, 0.6347, 0.5578], ["O", 0.5811, 0.0168, 0.4478], ["O", 0.9538, 0.6999, 0.7966], ["La", 0.4279, 0.6876, 0.4834], ["O", 0.281, 0.9417, 0.96], ["O", 0.5948, 0.5045, 0.8613], ["La", 0.959, 0.5623, 0.9236], ["La", 0.8725, 0.2382, 0.7416], ["La", 0.7893, 0.2888, 0.5635], ["La", 0.2359, 0.7089, 0.7054], ["O", 0.675, 0.3391, 0.6181], ["N", 0.9633, 0.9074, 0.4642], ["O", 0.109, 0.5425, 0.733], ["Hf", 0.8936, 0.8676, 0.7794], ["La", 0.308, 0.1339, 0.5817], ["La", 0.6065, 0.6896, 0.8976], ["La", 0.3396, 0.3792, 0.499], ["O", 0.2986, 0.4027, 0.7847], ["N", 0.1498, 0.1408, 0.9746], ["O", 0.0797, 0.2824, 0.7973], ["La", 0.7241, 0.4794, 0.4895], ["O", 0.3472, 0.3838, 0.8713], ["O", 0.5502, 0.8163, 0.5087], ["O", 0.7799, 0.4403, 0.9513], ["N", 0.4278, 0.2865, 0.6943], ["N", 0.3355, 0.8926, 0.7169], ["N", 0.9284, 0.3928, 0.6053], ["La", 0.2366, 0.3281, 0.9264], ["N", 0.9389, 0.8147, 0.7243], ["O", 0.4338, 0.7102, 0.8615], ["N", 0.3769, 0.0447, 0.8855], ["La", 0.0675, 0.4834, 0.8], ["O", 0.1566, 0.3577, 0.532], ["La", 0.5313, 0.7286, 0.655], ["O", 0.7379, 0.6775, 0.4548], ["N", 0.8821, 0.8801, 0.9775], ["O", 0.0559, 0.7139, 0.9575], ["O", 0.9364, 0.0821, 0.9016], ["O", 0.23, 0.761, 0.4998], ["O", 0.8686, 0.6268, 0.6539], ["O", 0.0093, 0.3293, 0.9547], ["La", 0.5598, 0.9034, 0.5729], ["N", 0.2229, 0.3453, 0.4331], ["La", 0.9139, 0.6032, 0.7236], ["La", 0.2828, 0.2287, 0.8265], ["N", 0.4768, 0.0632, 0.6155], ["La", 0.2429, 0.9742, 0.4943], ["N", 0.6213, 0.5488, 0.6468], ["La", 0.8304, 0.8923, 0.6733], ["N", 0.3778, 0.5476, 0.5317], ["O", 0.8011, 0.1997, 0.8111], ["O", 0.6949, 0.0209, 0.5295], ["La", 0.8436, 0.8948, 0.9061], ["N", 0.4769, 0.783, 0.9485], ["O", 0.9359, 0.1702, 0.528], ["O", 0.9709, 0.0285, 0.7725], ["La", 0.4158, 0.5368, 0.8219], ["La", 0.1723, 0.9803, 0.7606], ["N", 0.8804, 0.3952, 0.4338], ["O", 0.5579, 0.0499, 0.7098], ["La", 0.2608, 0.7005, 0.5683], ["O", 0.8832, 0.4494, 0.7751], ["O", 0.5067, 0.505, 0.4538], ["La", 0.3582, 0.0653, 0.6802], ["La", 0.9859, 0.1308, 0.8331], ["La", 0.6994, 0.4027, 0.8042], ["Hf", 0.1403, 0.9164, 0.6176], ["La", 0.6425, 0.1602, 0.6517], ["O", 0.7074, 0.8385, 0.6115], ["N", 0.129, 0.1001, 0.4428], ["O", 0.1886, 0.0394, 0.8245], ["O", 0.6825, 0.1884, 0.893], ["O", 0.1783, 0.8293, 0.8838], ["N", 0.2035, 0.7837, 0.7996], ["La", 0.3527, 0.891, 0.8382], ["La", 0.0153, 0.284, 0.4827], ["O", 0.536, 0.2564, 0.8247], ["O", 0.1465, 0.2227, 0.8785], ["N", 0.4408, 0.2498, 0.9498], ["N", 0.9136, 0.4318, 0.5184], ["O", 0.5577, 0.5214, 0.7747], ["La", 0.2212, 0.3387, 0.7254], ["La", 0.6505, 0.0674, 0.8355], ["O", 0.9664, 0.8938, 0.6141], ["O", 0.6658, 0.8018, 0.699], ["O", 0.7266, 0.9101, 0.7861], ["N", 0.2119, 0.9433, 0.5643], ["La", 0.8941, 0.9981, 0.5572], ["N", 0.3688, 0.8733, 0.4322], ["La", 0.0194, 0.713, 0.4956], ["O", 0.7146, 0.048, 0.961], ["La", 0.9851, 0.1972, 0.6458], ["O", 0.2833, 0.1517, 0.7493], ["O", 0.6473, 0.9052, 0.8872], ["O", 0.4642, 0.7203, 0.5912], ["Hf", 0.7925, 0.4666, 0.6437], ["O", 0.4878, 0.0065, 0.7971], ["O", 0.4058, 0.6152, 0.6975], ["La", 0.5703, 0.1593, 0.4988], ["La", 0.1683, 0.0315, 0.9057], ["La", 0.5437, 0.5059, 0.5795], ["O", 0.8167, 0.4035, 0.6936], ["La", 0.8484, 0.6953, 0.5874], ["La", 0.5505, 0.8786, 0.7463], ["O", 0.065, 0.5906, 0.8645], ["N", 0.3617, 0.1439, 0.5127], ["O", 0.8579, 0.8033, 0.5289], ["O", 0.5877, 0.35, 0.5283], ["Hf", 0.0739, 0.7566, 0.8388], ["La", 0.729, 0.8769, 0.4793], ["La", 0.2731, 0.7292, 0.9345], ["O", 0.8321, 0.1112, 0.6849], ["Hf", 0.0315, 0.4567, 0.5598], ["O", 0.6288, 0.6165, 0.9757], ["La", 0.538, 0.3287, 0.8911], ["La", 0.8257, 0.2116, 0.9368], ["N", 0.1748, 0.08, 0.6373], ["La", 0.4979, 0.1911, 0.7566], ["O", 0.0467, 0.2603, 0.7042], ["O", 0.8183, 0.1274, 0.6036], ["O", 0.9551, 0.8946, 0.8413], ["O", 0.2218, 0.7739, 0.6385], ["N", 0.2455, 0.5239, 0.9544]]}, "definitions": "The barrier for holes is the channel's valence edge less the insulator's, and that for electrons is the insulator's conduction edge less the channel's. By our own rule, the glass's valence edge passes over one filled level for every 20 anions, which in oxides usually puts it 0.2 to 0.7 eV under the highest, and with nitrogen can put it further. Its conduction edge passes over up to as many empty levels that are spread over fewer than ten atoms.", "notes_on_the_results": {"why_null": "Most of this design's stacks have no gap, so charge can cross their interfaces and pin the line-up. The mean barriers are left null, as are those of each stack with no gap."}, "run_times": ["r²SCAN and HSE06 on the channel's crystal in our DFT code (8 atoms): 44 s on 16 vCPUs (Intel Xeon).", "melt, quench and vibrations of the glass with PET-MAD, 6 runs (94 atoms): 1,644 to 1,760 s each on 4 vCPUs (AMD EPYC).", "r²SCAN relaxation of the glass in our DFT code, 6 runs (94 atoms): 402 to 1,306 s each on 16 vCPUs (AMD EPYC, Intel Xeon).", "levels of the glass in our DFT code, once with HSE06 and twice with dielectric-dependent PBE0, 6 runs (94 atoms): 404 to 981 s each on 16 vCPUs (AMD EPYC, Intel Xeon).", "melt and quench of the insulator on the channel with PET-MAD, 10 runs (217 atoms): 721 to 1,176 s each on 16 vCPUs (AMD EPYC, Intel Xeon).", "r²SCAN relaxation of the stack in our DFT code, 10 runs (217 atoms): 550 to 1,629 s each on 16 vCPUs (AMD EPYC, Intel Xeon)."]}